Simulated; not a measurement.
{"formula": "Zr5Cu3", "space_group": "P4/mmm", "property": "magnetic ground state among collinear orders", "method": {"name": "r²SCAN", "program": "dft", "known_error": "On metals with no moment on V to Ni or in an f shell in our tests, it told rightly whether a magnet has a net moment or is an antiferromagnet in 4 of 7, gave moments to 7 of 18 that have no magnetic order, and made weak magnets' moments several times too large. Its competing phases and elements may have used any of our builds. Put on one zero, their energies agreed within 0.13 meV per atom in nine of ten, but about one magnetic run in fifty ended in another state."}, "notes": ["The moments are spins alone, and a site's is that within a sphere whose radius is about 0.4 of its atom's shortest bond.", "A label such as Zr1 counts that element's sites, in the structure's order.", "r²SCAN can give a metal moments that are too large, or that the real one lacks, and can choose the wrong order."], "caution": "Some of these results are doubtful; see the notes after them.", "values": {"magnetic_order": "ferromagnetic", "kind_of_order_is_decided_in_this_method": false, "net_moment_μB_per_formula_unit": 0.78, "magnetisation_T": 0.061, "site_moments_μB": {"Zr1": 0.38, "Zr2": 0.04, "Cu2": 0.06}, "spin_polarisation_at_fermi_level_percent": -20, "list_of_orders": [{"order": "spins opposed in none of the Zr1–Zr1 pairs at 3.23 Å and all at 14.47 Å", "energy_meV_per_magnetic_atom": -0.1}, {"order": "parallel spins", "energy_meV_per_magnetic_atom": 0}, {"order": "spins opposed in none of the Zr1–Zr1 pairs at 3.23 Å and half at 14.47 Å", "energy_meV_per_magnetic_atom": 3.0}, {"order": "spins opposed in 1/4 of the Zr1–Zr1 pairs at 3.23 Å and none at 14.47 Å", "energy_meV_per_magnetic_atom": 16.2}]}, "structure": {"cell": {"a": 3.226, "c": 14.466}, "sites": [["Zr", "1a", 0, 0, 0], ["Zr", "2g", 0, 0, 0.2329], ["Zr", "2h", 0.5, 0.5, 0.3809], ["Cu", "1b", 0, 0, 0.5], ["Cu", "2h", 0.5, 0.5, 0.1159]], "relaxed_in": "r²SCAN", "starting_structure": "a calculated one from the Alexandria database"}, "ground_state": {"method": "r²SCAN", "program": "dft", "energy_above_hull_meV_per_atom": 21}, "notes_on_the_results": {"notes": ["By their coarse meshes of k-points, the list's energies can be several meV off.", "The polarisation is averaged over about 0.1 eV, and is negative since it favours the minority spin.", "The magnetic order is undecided, since the lowest states are too close to rank with confidence. One of them has opposed spins and no net moment, and the values are for another.", "This is the lowest state found from nine collinear starts. The list's distances and energies, per magnetic atom, are from rougher runs with fewer k-points, on the structure relaxed from parallel spins. With the full k-points, and relaxed only where that promised a gain, the best other state lies 3.3 meV per magnetic atom higher. The list leaves out the state without moments, which lies at +30. The atoms that count as magnetic here are 1/5 of the Zr."]}}